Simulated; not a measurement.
{"formula": "Ba(OH)I", "space_group": "Pnma", "property": "point defect", "of": {"defect": "Sm on Ba's site"}, "method": {"name": "r²SCAN+rVV10 supercell at one k-point, searched from several starting structures in PBEsol, corrected for its size, and set against HSE06's band edges, with the 4f electrons of Sm held in the core, as many as Sm³⁺ has", "program": "VASP 6.6.1, with our DFT code for the band edges and the permittivity, and pydefect 0.10.1 for the correction", "known_error": "This sort of defect wasn't checked systematically, but donors' levels deeper than 0.1 eV were 0.4 eV from measured ones on average, and anion vacancies' 0.6 eV; any level at which the 4f shell of Sm gains or loses an electron is missing, and so is any charge that needs one; formation energies were 0.5 eV off for Schottky and Frenkel pairs, nearly all in halides, and a like calculation of neutral oxygen vacancies was 0.8 eV off."}, "notes": ["Charges from +1 to −3 were calculated, in a supercell of 64 atoms whose images lie 12.0 Å apart. There, at one mean-value k-point, away from Γ, VASP relaxed 20 defect structures with PBEsol, and then, with r²SCAN+rVV10, the best at each charge that the defect held. A relaxation stops, often at its first step in the second functional, once it is predicted to gain under 4 meV more in the first or 8 meV in the second, and that gain is counted. One that runs out of steps may have up to 50 meV left. The size correction (after Kumagai and Oba) uses a static permittivity of 7.2 to 9.9 by axis.", "The competing phases have Sm only as trivalent, so a real phase with another valence could raise the defect's least cost.", "The 4f electrons of Sm are held in the core, so any band edge, level or trapping that they would bring is left out.", "The remaining notes are on the crystal's structure and ground state.", "The gap in r²SCAN+rVV10 is typically 20 to 30% too narrow, by our tests.", "With spin–orbit coupling a gap in r²SCAN+rVV10 is usually too narrow, so it needn't be nearer the real one than the gap without."], "caution": "Some of these results are doubtful; see the notes after them.", "values": {"host_band_gap_eV": 5.27, "stable_charges": null, "transition_levels": [{"charges": "+1/0", "above_valence_band_eV": null, "below_conduction_band_eV": null}, {"charges": "0/-1", "above_valence_band_eV": null, "below_conduction_band_eV": null}], "formation_energy_with_fermi_level_at_valence_band_top_eV": {"+1": -1.24, "0": null, "-1": 7.09, "-2": 12.55}, "formation_energy_with_fermi_level_in_mid_gap_eV": 1.39, "growth_for_these_energies": {"favours_the_defect": "most", "chemical_potentials_from_elements_at_0_K_eV": {"Sm": -5.8, "Ba": -4.17}, "in_equilibrium_with": ["H₂ gas at 1000 K and 1 bar", "solid BaI₂ from the Materials Project", "solid SmO(OH) from the Materials Project"]}, "unpaired_electrons_outside_4f_shells": {"+1": 0, "0": 1, "-1": 0}}, "structure": {"cell": {"a": 7.981, "b": 4.481, "c": 11.002}, "sites": [["Ba", "4c", 0.1884, 0.25, 0.0813], ["O", "4c", 0.3676, 0.25, 0.4646], ["H", "4c", 0.285, 0.25, 0.4005], ["I", "4c", 0.4695, 0.25, 0.8195]], "relaxed_in": "r²SCAN+rVV10", "starting_structure": "a calculated one from the Materials Project"}, "ground_state": {"method": "r²SCAN+rVV10", "program": "our DFT code", "energy_above_hull_meV_per_atom": 0, "magnetic_order": "none"}, "notes_on_the_results": {"notes": ["Aligned by the mean electrostatic potential, HSE06's valence-band top lies 0.43 eV below r²SCAN+rVV10's, and its conduction-band bottom 0.15 eV above r²SCAN+rVV10's, whose gap is 4.70 eV with the supercell's settings. These values leave out spin–orbit coupling, which narrows the ground state's gap by 0.28 eV. Unless it is said below, a deep level stays put while those edges move, so its depth changes by that edge's shift.", "The charges' crossing (+1/−1) lies 4.17 eV above the valence-band top.", "At a charge of +1, it has 3 O at 2.27 Å, 2 H at 2.74 Å and 3 I at 3.45 to 3.49 Å, where Ba had 3 O at 2.62 Å, 2 H at 3.00 Å and 3 I at 3.66 Å. At a charge of −1, it has 3 O at 2.02 to 2.38 Å, 1 H at 2.80 Å and 3 I at 3.46 to 3.74 Å, where Ba had 3 O at 2.62 Å, 2 H at 3.00 Å and 3 I at 3.66 Å (of which 1 H is now 4.19 Å away), and lies 0.3 Å off the site, and one H atom has moved 1.5 Å away from the defect's site. At a charge of 0 the defect has the localised electron. 80% of its orbital is on one Sm. The Sm's 3 bonds to O, of 2.27 Å, lengthen by between 0.05 and 0.10 Å, and its 5 bonds to I, of 3.45 to 3.59 Å, lengthen by between 0.00 and 0.16 Å.", "The following capture's numbers are only for information, and aren't settled, since the energy of one of its two charges isn't. At a charge of 0 the defect can capture a hole from the valence-band top, which frees 4.06 eV. The atoms then move, by 4.6 amu^½ Å in mass-weighted distance, and give 0.66 eV to phonons, so the emission peaks at 3.39 eV. Of that relaxation, 0.27 eV is the correction for the cell's size, mostly for the ions' polarisation beyond it. The motion and its forces are only those within the cell. By the forces that set off that motion, the phonons' mean energy is 56 meV, and so the Huang–Rhys factor is 12. That makes the band 0.45 eV wide at half its height in the cold, and 0.51 eV at 300 K. The two states' parabolas cross 4.4 eV up, which is the classical barrier to capture without light. Any error in HSE06's gap passes into these energies.", "At a charge of 0 the electron settles deeply on Sm, whose empty d levels r²SCAN may put far too low, so that charge's energy and levels aren't settled.", "These numbers aren't settled, and are only for information. The charges that came out stable are +1, 0 and −1. With the Fermi level at the valence-band top, the formation energy came out at 2.81 eV at a charge of 0. A localised carrier's energy is from an orbital of the distorted cell without it, and moves with its band edge from r²SCAN to HSE06. Counted from the valence-band top, the runs put the level (+1/0) at 4.06 eV and the level (0/−1) at 4.28 eV.", "With the Fermi level at the valence-band top, the formation energy is 18.93 eV at a charge of −3. By these runs that charge is never stable, and in a larger cell the defect may not keep it.", "H₂, I₂ and O₂ are taken as no richer than at 1000 K and 1 bar, and all else is at 0 K. With the Fermi level less than 1.24 eV above the valence-band top its energy is below zero, so it would form until it had pushed the Fermi level back.", "Only the nearest neighbours are listed, so longer bonds may be left out. HSE06 often makes so wide a gap too narrow, by a few tenths of an eV or, in the widest, by over 2 eV, so levels may lie further from one edge or both than is given, and one just inside the true gap may be missed. The edges' error also passes into the formation energies of charged states, and of those with a shallow or localised carrier."]}, "run_times": {"this_property": ["Our DFT code, r²SCAN single point, 2 runs (16 atoms): 10 s (30 k-points) and 23 s (108 k-points) on 4 vCPUs (AMD EPYC).", "Our DFT code, r²SCAN single point with band energies (16 atoms, 30 k-points, bands at 66 k-points): 23 s on 16 vCPUs (Intel Xeon).", "Our DFT code, r²SCAN single point with band energies, 2 runs (16 atoms, 30 k-points): 13 s (bands at 6 k-points) and 14 s (bands at 9 k-points) on 4 vCPUs (AMD EPYC).", "Our DFT code, HSE06 single point with band energies (16 atoms, 20 k-points, bands at 2 k-points): 66 s on 16 vCPUs (AMD EPYC).", "Our DFT code, r²SCAN single point with band energies (16 atoms, 72 k-points, bands at 4 k-points): 18 s on 4 vCPUs (Intel Xeon).", "Our DFT code, r²SCAN DFPT Γ-point phonons, permittivity and Born charges with their ground state (16 atoms, 30 k-points, further k-points of its own for the field's response): 44 s on 16 vCPUs (AMD EPYC).", "pydefect, finite-size charge corrections, 27 runs: 2 to 4 s each on 4 vCPUs (AMD EPYC), summing to 73 s.", "Its runs, timed or not, include those on the perfect crystal, and any on an element, but not those behind its hull of competing phases."]}}